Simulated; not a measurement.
{"formula": "Ba2AuZn7", "space_group": "P-4m2", "property": "relaxed structure and formation energy", "method": {"name": "r²SCAN", "program": "dft", "known_error": "On alloys and other crystals with few anions or none in our tests, it missed measured formation enthalpies by 0.05 eV per atom and volumes by 1.5% on average. Its competing phases and elements may have used any of our builds. Put on one zero, their energies agreed within 0.13 meV per atom in nine of ten, but about one magnetic run in fifty ended in another state."}, "notes": ["The values with spin–orbit coupling rest on a further run, with no atom moved. All the others leave it out.", "The hull is built from a list of measured and predicted phases of these elements, in the same method. Most of those were relaxed by a learned potential and then loosely by DFT, which in a few left the potential's cell as it was.", "In our tests the cohesive energies of 22 transition metals missed by 0.4 eV per atom on average, and a compound carries its elements' errors in proportion.", "The states at the Fermi level are averaged over about 0.1 eV.", "A label such as Zn1 counts that element's sites, in the structure's order.", "The formation energy is relative to bcc Ba, fcc Au and hcp Zn.", "Our list of phases has no other structure of this formula, so none was compared."], "structure": {"cell": {"a": 4.534, "c": 10.752}, "sites": [["Ba", "2g", 0, 0.5, 0.2494], ["Au", "1a", 0, 0, 0], ["Zn", "1b", 0.5, 0.5, 0], ["Zn", "1c", 0.5, 0.5, 0.5], ["Zn", "1d", 0, 0, 0.5], ["Zn", "2g", 0, 0.5, 0.6188], ["Zn", "2g", 0, 0.5, 0.8775]], "relaxed_in": "r²SCAN", "before_relaxation": {"source": "a calculated one from the Alexandria database", "space_group": "P-4m2", "cell": {"a": 4.544, "c": 11.078}, "sites": [["Ba", "2g", 0, 0.5, 0.2519], ["Au", "1a", 0, 0, 0], ["Zn", "1b", 0.5, 0.5, 0], ["Zn", "1c", 0.5, 0.5, 0.5], ["Zn", "1d", 0, 0, 0.5], ["Zn", "2g", 0, 0.5, 0.6232], ["Zn", "2g", 0, 0.5, 0.8719]]}}, "values": {"formation_energy_eV_per_atom": -0.27, "energy_above_hull_meV_per_atom": 81, "cohesive_energy_eV_per_atom": 2.05, "band_gap_eV": 0.0, "states_at_fermi_level_per_eV_per_atom": 0.61, "unenhanced_sommerfeld_coefficient_mJ_per_K2_per_mol_of_atoms": 1.44, "density_g_per_cm3": 6.98, "volume_Å3_per_atom": 22.11, "magnetic_order": "none", "formation_energy_with_spin_orbit_eV_per_atom": -0.272, "band_gap_with_spin_orbit_eV": 0.0, "states_at_fermi_level_with_spin_orbit_per_eV_per_atom": 0.61, "dimensions_of_bonding": 3, "is_polar": false, "nearest_neighbours_Å": {"Zn–Zn": 2.6, "Au–Zn": 2.62, "Ba–Zn": 3.48}, "neighbours": {"Ba": "14 Zn (4 at 3.48, 6 at 3.51 and 4 at 3.52 Å) and 2 Au at 3.51 Å", "Au": "8 Zn (4 at 2.62 and 4 at 3.21 Å) and 4 Ba at 3.51 Å", "Zn1": "4 Zn at 2.62 Å, 4 Au at 3.21 Å and 4 Ba at 3.51 Å [distorted cuboctahedron]", "Zn2 and Zn3": "8 Zn (4 at 2.60 and 4 at 3.21 Å) and 4 Ba at 3.52 Å", "Zn4": "5 Zn (4 at 2.60 and 1 at 2.78 Å) and 4 Ba at 3.51 Å", "Zn5": "2 Au at 2.62 Å, 3 Zn (2 at 2.62 and 1 at 2.78 Å) and 4 Ba at 3.48 Å"}, "lowest_mixture_of_other_formulas": [{"formula": "BaZn5", "space_group": "Cmcm", "share_of_atoms": 0.8, "formation_energy_eV_per_atom": -0.26, "structure_is_from": "the Materials Project"}, {"formula": "Ba2Au3Zn", "space_group": "Fmmm", "share_of_atoms": 0.2, "formation_energy_eV_per_atom": -0.712, "structure_is_from": "OQMD"}], "energy_above_that_mixture_meV_per_atom": 81}, "notes_on_the_results": {"notes": ["DFT reaches this structure both by itself and after a learned potential has taken the relaxation's first steps. No distortion of lower symmetry was looked for, except any that an order of spins or orbitals brings, so the crystal may be unstable against one.", "No lower state came from starting with parallel spins. The first, coarse run had moments, which died in the relaxation."]}, "run_times": {"relaxation_and_ground_state": ["The learned potential PET-MAD, first guess at the structure, which DFT may not use (10 atoms): 12 s on 4 vCPUs (AMD EPYC).", "r²SCAN single point, 6 runs (10 atoms): from 11 s (144 k-points, light settings) to 38 s (75 k-points, spin-polarised) on 4 vCPUs (AMD EPYC), summing to 2.6 min.", "r²SCAN relaxation (10 atoms, 192 k-points, spin-polarised, 8 steps): 47 s on 16 vCPUs (AMD EPYC).", "r²SCAN relaxation, 2 runs (10 atoms): 20 s (64 k-points, 6 steps) and 23 s (72 k-points, 7 steps) on 4 vCPUs (AMD EPYC).", "r²SCAN single point with band energies (10 atoms, 196 k-points, bands at 121 k-points): 17 s on 16 vCPUs (AMD EPYC).", "r²SCAN single point with density of states (10 atoms, 147 k-points, 1,176-point k-mesh for the density of states): 34 s on 16 vCPUs (Intel Xeon).", "r²SCAN+SOC single point with density of states (10 atoms, 147 k-points, 1,176-point k-mesh for the density of states): 36 s on 16 vCPUs (AMD EPYC).", "Together these used 50 vCPU-minutes."]}}